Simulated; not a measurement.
{"formula": "RhTe6Br3", "space_group": "R-3c", "property": "infrared spectrum", "method": {"name": "r²SCAN+rVV10, from the harmonic vibrations at Γ and the Born charges, with the response to a field in r²SCAN", "program": "dft", "known_error": "In our tests of r²SCAN on 200 measured infrared and Raman lines of 41 crystals, half of the frequencies were within 1.6% and nine in ten within 7%, soft ones worst, but no intensity was compared with a measurement."}, "notes": ["By symmetry, the optical modes are 4A1g + 10Eg, seen in Raman spectra alone; 5A2u + 9Eu, seen in infrared spectra alone; and 4A1u + 6A2g, seen in neither.", "Only a few kinds of bond are examined in naming a mode's motion, so it may also stretch others.", "The lines are at their harmonic, transverse frequencies. Stability away from Γ wasn't calculated. Intensities are areas, averaged over directions and for a mole of the formula as it's written. A relative one has the largest as 100, and is null where symmetry forbids the line. Brackets give the direction of the field that is absorbed. Only the main shares of the kinetic energy are given.", "The values leave out spin–orbit coupling.", "The remaining notes are on the crystal's structure and ground state.", "In our tests on compounds of Rh, Ir, Pd, Pt or Au with oxygen or a halogen, the gap in r²SCAN+rVV10 was typically 30 to 50% narrower than HSE06's, which may itself be too wide.", "With spin–orbit coupling a gap in r²SCAN+rVV10 is usually too narrow, so it needn't be nearer the real one than the gap without."], "caution": "The crystal's structure or ground state is in some doubt; see the notes after the results.", "structure": {"cell": {"a": 14.77, "c": 9.807}, "sites": [["Rh", "6a", 0, 0, 0.25], ["Te", "36f", 0.0742, 0.1718, 0.0942], ["Br", "18e", 0.7304, 0, 0.25]], "relaxed_in": "r²SCAN+rVV10", "starting_structure": "a calculated one from the Materials Project"}, "values": {"infrared_active_lines": 14, "strongest_line_cm-1": 77, "its_intensity_km_per_mol": 699, "total_intensity_km_per_mol": 1796, "highest_polar_longitudinal_frequency_cm-1": 207, "lines": [{"frequency_cm-1": 22, "symmetry": "A2g", "relative_intensity": null, "raman_active": false, "kinetic_energy": "Br 52%, Te 48%"}, {"frequency_cm-1": 30, "symmetry": "Eu (⊥ c)", "relative_intensity": 1, "raman_active": false, "kinetic_energy": "Br 82%, Te 17%"}, {"frequency_cm-1": 31, "symmetry": "A2u (∥ c)", "relative_intensity": 5, "raman_active": false, "kinetic_energy": "Br 90%"}, {"frequency_cm-1": 39, "symmetry": "Eg", "relative_intensity": null, "raman_active": true, "kinetic_energy": "Br 90%"}, {"frequency_cm-1": 44, "symmetry": "A2g", "relative_intensity": null, "raman_active": false, "kinetic_energy": "Br 73%, Te 27%"}, {"frequency_cm-1": 58, "symmetry": "Eu (⊥ c)", "relative_intensity": 0, "raman_active": false, "kinetic_energy": "Te 74%, Br 26%"}, {"frequency_cm-1": 61, "symmetry": "A1g", "relative_intensity": null, "raman_active": true, "kinetic_energy": "Te 78%, Br 22%"}, {"frequency_cm-1": 65, "symmetry": "Eg", "relative_intensity": null, "raman_active": true, "kinetic_energy": "Te 69%, Br 22%"}, {"frequency_cm-1": 75, "symmetry": "Eg", "relative_intensity": null, "raman_active": true, "kinetic_energy": "Te 65%, Br 35%"}, {"frequency_cm-1": 77, "symmetry": "A2u (∥ c)", "relative_intensity": 100, "raman_active": false, "kinetic_energy": "Br 78%, Te 21%"}, {"frequency_cm-1": 85, "symmetry": "Eg", "relative_intensity": null, "raman_active": true, "kinetic_energy": "Te 82%"}, {"frequency_cm-1": 86, "symmetry": "A1u", "relative_intensity": null, "raman_active": false, "kinetic_energy": "Te 68%, Br 32%"}, {"frequency_cm-1": 89, "symmetry": "A2g", "relative_intensity": null, "raman_active": false, "kinetic_energy": "Te 90%"}, {"frequency_cm-1": 99, "symmetry": "A2g", "relative_intensity": null, "raman_active": false, "kinetic_energy": "Br 68%, Te 31%"}, {"frequency_cm-1": 99, "symmetry": "Eu (⊥ c)", "relative_intensity": 12, "raman_active": false, "kinetic_energy": "Te 53%, Br 44%"}, {"frequency_cm-1": 104, "symmetry": "Eg", "relative_intensity": null, "raman_active": true, "kinetic_energy": "Br 62%, Te 38%"}, {"frequency_cm-1": 107, "symmetry": "A2u (∥ c)", "relative_intensity": 4, "raman_active": false, "kinetic_energy": "Te 99%"}, {"frequency_cm-1": 114, "symmetry": "Eu (⊥ c)", "relative_intensity": 0, "raman_active": false, "kinetic_energy": "Br 68%, Te 32%"}, {"frequency_cm-1": 117, "symmetry": "Eg", "relative_intensity": null, "raman_active": true, "kinetic_energy": "Te 77%, Br 23%"}, {"frequency_cm-1": 119, "symmetry": "Eu (⊥ c)", "relative_intensity": 17, "raman_active": false, "kinetic_energy": "Te 82%, Br 18%"}, {"frequency_cm-1": 122, "symmetry": "Eu (⊥ c)", "relative_intensity": 44, "raman_active": false, "kinetic_energy": "Te 62%, Br 38%"}, {"frequency_cm-1": 124, "symmetry": "Eg", "relative_intensity": null, "raman_active": true, "kinetic_energy": "Te 51%, Br 48%"}, {"frequency_cm-1": 129, "symmetry": "A1u", "relative_intensity": null, "raman_active": false, "kinetic_energy": "Br 64%, Te 36%"}, {"frequency_cm-1": 129, "symmetry": "A1g", "relative_intensity": null, "raman_active": true, "kinetic_energy": "Br 70%, Te 30%"}, {"frequency_cm-1": 138, "symmetry": "A2u (∥ c)", "relative_intensity": 27, "raman_active": false, "kinetic_energy": "Te 88%"}, {"frequency_cm-1": 144, "symmetry": "A1u", "relative_intensity": null, "raman_active": false, "kinetic_energy": "Te 100%"}, {"frequency_cm-1": 145, "symmetry": "A1g", "relative_intensity": null, "raman_active": true, "kinetic_energy": "Te 94%"}, {"frequency_cm-1": 147, "symmetry": "Eg", "relative_intensity": null, "raman_active": true, "kinetic_energy": "Te 93%"}, {"frequency_cm-1": 156, "symmetry": "Eu (⊥ c)", "relative_intensity": 0, "raman_active": false, "kinetic_energy": "Te 97%"}, {"frequency_cm-1": 165, "symmetry": "A2g", "relative_intensity": null, "raman_active": false, "kinetic_energy": "Te 97%"}, {"frequency_cm-1": 166, "symmetry": "Eg", "relative_intensity": null, "raman_active": true, "kinetic_energy": "Te 95%"}, {"frequency_cm-1": 167, "symmetry": "Eu (⊥ c)", "relative_intensity": 35, "raman_active": false, "kinetic_energy": "Te 97%"}, {"frequency_cm-1": 175, "symmetry": "A1g", "relative_intensity": null, "raman_active": true, "kinetic_energy": "Te 98%"}, {"frequency_cm-1": 177, "symmetry": "A1u", "relative_intensity": null, "raman_active": false, "kinetic_energy": "Te 96%"}, {"frequency_cm-1": 196, "symmetry": "A2g", "relative_intensity": null, "raman_active": false, "kinetic_energy": "Rh 93%", "motion": "stretches Rh–Te"}, {"frequency_cm-1": 204, "symmetry": "Eu (⊥ c)", "relative_intensity": 5, "raman_active": false, "kinetic_energy": "Rh 83%, Te 17%", "motion": "stretches Rh–Te"}, {"frequency_cm-1": 205, "symmetry": "A2u (∥ c)", "relative_intensity": 5, "raman_active": false, "kinetic_energy": "Rh 86%", "motion": "stretches Rh–Te"}, {"frequency_cm-1": 206, "symmetry": "Eg", "relative_intensity": null, "raman_active": true, "kinetic_energy": "Rh 79%, Te 20%", "motion": "stretches Rh–Te"}]}, "ground_state": {"method": "r²SCAN+rVV10", "program": "dft", "energy_above_hull_meV_per_atom": 0, "magnetic_order": "none"}, "notes_on_the_results": {"notes": ["The Born charges, as means over directions and each element's atoms, are −0.54 for Rh, 1.22 for Te and −2.27 for Br. A line's dipole needn't follow from the mean Born charges, since their principal values run from −1.06 to −0.28 for Rh, from −0.99 to 4.44 for Te and from −3.23 to −0.40 for Br.", "The remaining notes are on the crystal's structure and ground state.", "The ground state's band edges weren't searched for again with spin–orbit coupling, so its gap with that may be too wide."]}, "run_times": {"this_property": ["r²SCAN+rVV10 finite-difference Γ-point phonons with their ground state (20 atoms, 3×3×3 k-mesh): 82 s on 16 vCPUs (AMD EPYC).", "r²SCAN DFPT permittivity and Born charges with their ground state (20 atoms, 3×3×3 k-mesh, 4×4×4 k-mesh for the density and further k-points of its own for the field's response): 2.1 min on 16 vCPUs (AMD EPYC).", "Together these used 56 vCPU-minutes."]}}